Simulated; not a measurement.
{"formula": "Y5Ir2In4", "space_group": "Pbam", "property": "electric field gradients and quadrupole couplings", "method": {"name": "r²SCAN", "program": "dft", "known_error": "These runs use's own PAW data, which differ from the ground state's."}, "notes": ["The gradients are for atoms at rest. Vzz is the tensor's principal value of largest size. A coupling is the size of eQVzz/h, for the isotope's tabulated quadrupole moment Q (Stone, IAEA, INDC(NDS)-0833, 2021). A site's number counts its element's sites in the structure's order.", "Spin–orbit coupling is left out, which can move the gradients at and beside Ir and In. In our tests it moved some heavy elements' by next to nothing, and Bi's in Bi₂Se₃ by over half."], "caution": "Some of these results are doubtful; see the notes after them.", "structure": {"cell": {"a": 8.046, "b": 18.148, "c": 3.638}, "sites": [["Y", "2a", 0, 0, 0], ["Y", "4g", 0.1132, 0.4117, 0], ["Y", "4g", 0.2398, 0.2219, 0], ["Ir", "4h", 0.0129, 0.3041, 0.5], ["In", "4h", 0.0728, 0.8505, 0.5], ["In", "4h", 0.2093, 0.5687, 0.5]], "relaxed_in": "r²SCAN", "starting_structure": "a calculated one from the Materials Cloud three-dimensional crystals database, as copied in the data set Massive Atomic Diversity"}, "values": {"sites": {"Y1": {"Vzz_1e21_V_per_m2": 3.01, "asymmetry": 0.25}, "Y2": {"Vzz_1e21_V_per_m2": 3.96, "asymmetry": 0.08}, "Y3": {"Vzz_1e21_V_per_m2": 9.11, "asymmetry": 0.11}, "Ir": {"Vzz_1e21_V_per_m2": 29.9, "asymmetry": 0.88, "Vzz_axis": "along c", "isotope": "191Ir", "quadrupole_coupling_size_MHz": 590, "highest_NQR_line_MHz": 331}, "In1": {"Vzz_1e21_V_per_m2": -11.2, "asymmetry": 0.28, "isotope": "115In", "quadrupole_coupling_size_MHz": 210, "highest_NQR_line_MHz": 34.8}, "In2": {"Vzz_1e21_V_per_m2": -11.0, "asymmetry": 0.4, "isotope": "115In", "quadrupole_coupling_size_MHz": 204, "highest_NQR_line_MHz": 33.6}}}, "ground_state": {"method": "r²SCAN", "program": "dft", "energy_above_hull_meV_per_atom": 0, "magnetic_order": "none"}, "notes_on_the_results": {"notes": ["By Löwdin's projections in the DFT code, Ir's d orbitals hold 8.17 electrons, and dxy + dx²−y² − (dxz + dyz)/2 − dz² is 0.00, with z along the axis of Vzz. These counts move charge from anions to cations, so they compare only between sites with like neighbours, and to about 0.03 electron. A positive imbalance makes Vzz more positive, but uneven p orbitals, which aren't counted, often outweigh it.", "The gradient at Ir is less sure than the known error says.", "At Y1, Y2, Y3, In1 and In2, a coarser mesh of k-points may change the gradient by up to a quarter, or by 0.04 × 10²¹ V/m² where it is small.", "Where the asymmetry is near 1, Vzz's sign and axis say little."]}, "run_times": {"this_property": ["r²SCAN single point with electric field gradients (22 atoms, 360 k-points): 4.2 min on 4 vCPUs (Intel Xeon).", "r²SCAN single point with electric field gradients on a coarser k-mesh as a check (22 atoms, 180 k-points): 2.2 min on 4 vCPUs (Intel Xeon).", "r²SCAN single point (22 atoms, 180 k-points): 33 s on 16 vCPUs (AMD EPYC).", "Together these used 35 vCPU-minutes."]}}